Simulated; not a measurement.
{"formula": "Mg2Ni6N", "space_group": "Fm-3m", "property": "orbital make-up of the electronic states", "method": {"name": "r²SCAN, with Löwdin's projections of the states", "program": "our DFT code", "known_error": "In our tests on 61 crystals, our DFT code and VASP agreed within 0.05 eV on a centre and 1 point on a share nine times in ten, but another choice of orbitals often changes a share by 10 to 60% of itself, and typically moves a centre by 0.1 eV, or by 0.3 for an early metal's d and 0.7 for a metal's p."}, "notes": ["Our DFT code projects the states on free atoms' orbitals, made orthogonal by Löwdin's method, and our own script averages over energy, so counts and shares are approximate.", "A shell's centre is the mean energy of the middle 80% of its filled states, over all its element's atoms, and its marks are the means around their 10% and 90% points. Its count includes its share of the bonds, so a formally empty shell has one too.", "What a shell has below the lowest energy that is counted, as in the 2s bands of N, O and F, is left out, so its count can be short.", "Energies are from the Fermi level, and states are counted down to −12 eV. A shell may have gaps between its marks, so its centre is a mean and needn't be a level. Weight in a distant band can pull a mark far out, and the centre too.", "Densities of states are of both spins, and are converged to about 5%, except beside narrow peaks and in dips. Those at the Fermi level are averaged over about 0.1 eV, so beside a steep edge they take in its tail.", "The rest of the states lies in shells that aren't named, such as most elements' outer s, or in no orbital, as between the atoms. Most metals' empty p shells aren't projected on, so their neighbours' counts and shares take in part of that weight."], "caution": "The crystal's structure or ground state is in some doubt; see the notes after the results.", "structure": {"cell": {"a": 7.35}, "sites": [["Mg", "8c", 0.25, 0.25, 0.25], ["Ni", "24e", 0.2552, 0, 0], ["N", "4a", 0, 0, 0]], "relaxed_in": "r²SCAN", "starting_structure": "a calculated one from the Alexandria database"}, "values": {"filled_shells": {"Ni 3d": {"electrons_per_atom": 8.9, "centre_eV": -2.07, "lower_mark_eV": -3.7, "upper_mark_eV": -0.8}, "N 2p": {"electrons_per_atom": 4.3, "centre_eV": -7.34, "lower_mark_eV": -8.3, "upper_mark_eV": -3.4}}, "states_at_the_fermi_level_per_eV_per_atom": 0.55, "mean_states_per_eV_per_atom_in_ranges_from_the_fermi_level": {"−1.5 to 0 eV": 1.48, "−0.3 to 0 eV": 0.34, "0 to 0.3 eV": 0.58, "0 to 1.5 eV": 0.4}, "shares_at_the_fermi_level_percent": {"Ni 3d": 78, "N 2p": 9, "the rest": 13}, "states_at_the_fermi_level_per_eV_per_atom_of_its_element": {"Ni 3d": 0.65, "N 2p": 0.45}}, "ground_state": {"method": "r²SCAN", "program": "our DFT code", "energy_above_hull_meV_per_atom": 113, "magnetic_order": "ferromagnetic", "kind_of_order_is_decided_in_this_method": false}, "notes_on_the_results": {"notes": ["Within 1.5 eV of the Fermi level the density of states, per eV and atom and averaged over about 0.1 eV, is highest (2.96) at −1.30 eV. It stays above half of that from −1.93 to −0.98 eV, which reaches beyond those 1.5 eV. Within 1.5 eV of the Fermi level it is lowest (0.21) at −0.25 eV.", "The remaining notes are on the crystal's structure and ground state.", "The magnetic order is undecided, since the lowest states are too close to rank with confidence. DFT often gives a metal weak moments that the real one lacks, so this one's may not be real."]}, "run_times": {"this_property": ["Our DFT code, r²SCAN single point with density of states (9 atoms, 9×9×9 k-mesh, 16×16×16 k-mesh for the density of states, spin-polarised): 19 s on 16 vCPUs (AMD EPYC)."]}}